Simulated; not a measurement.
{"formula": "CaLa3Cu4", "space_group": "P4/mmm", "property": "relaxed structure and formation energy", "method": {"name": "r²SCAN", "program": "dft", "known_error": "On alloys and other crystals with few anions or none in our tests, it missed measured formation enthalpies by 0.05 eV per atom and volumes by 1.5% on average. Its competing phases and elements may have used any of our builds. Put on one zero, their energies agreed within 0.13 meV per atom in nine of ten, but about one magnetic run in fifty ended in another state."}, "notes": ["A learned potential took the relaxation's first steps, and DFT finished it. No distortion of lower symmetry was looked for, except any that an order of spins or orbitals brings, so the crystal may be unstable against one.", "The hull is built from a list of measured and predicted phases of these elements, in the same method. Most of those were relaxed by a learned potential and then loosely by DFT, which in a few left the potential's cell as it was.", "In our tests the cohesive energies of 22 transition metals missed by 0.4 eV per atom on average, and a compound carries its elements' errors in proportion.", "The states at the Fermi level are averaged over about 0.1 eV.", "A label such as La1 counts that element's sites, in the structure's order.", "The formation energy is relative to fcc Ca, double hcp La and fcc Cu.", "Our list of phases has no other structure of this formula, so none was compared."], "values": {"formation_energy_eV_per_atom": -0.098, "energy_above_hull_meV_per_atom": 56, "cohesive_energy_eV_per_atom": 3.78, "band_gap_eV": 0.0, "states_at_fermi_level_per_eV_per_atom": 0.79, "unenhanced_sommerfeld_coefficient_mJ_per_K2_per_mol_of_atoms": 1.87, "density_g_per_cm3": 6.22, "volume_Å3_per_atom": 23.72, "magnetic_order": "none", "dimensions_of_bonding": 3, "is_polar": false, "nearest_neighbours_Å": {"La–Cu": 3.12, "Ca–Cu": 3.15}, "neighbours": {"Ca": "8 Cu at 3.15 Å and 6 La (2 at 3.61 and 4 at 3.62 Å)", "La1": "8 Cu at 3.12 Å, 2 Ca at 3.61 Å and 4 La at 3.62 Å", "La2": "8 Cu at 3.15 Å, 2 La at 3.61 Å and 4 Ca at 3.62 Å", "La3": "8 Cu at 3.12 Å and 6 La (2 at 3.61 and 4 at 3.62 Å)", "Cu": "6 La (4 at 3.12 and 2 at 3.15 Å) and 2 Ca at 3.15 Å"}, "shortest_distances_of_other_pairs_Å": {"Cu–Cu": 3.56}, "lowest_mixture_of_other_formulas": [{"formula": "LaCu", "space_group": "Pnma", "share_of_atoms": 0.5, "formation_energy_eV_per_atom": -0.162, "structure_is_from": "the Materials Project"}, {"formula": "LaCu2", "space_group": "P6/mmm", "share_of_atoms": 0.375, "formation_energy_eV_per_atom": -0.195, "structure_is_from": "the Materials Project"}, {"formula": "Ca", "share_of_atoms": 0.125}], "energy_above_that_mixture_meV_per_atom": 56}, "structure": {"cell": {"a": 5.126, "c": 7.221}, "sites": [["Ca", "1a", 0, 0, 0], ["La", "1b", 0, 0, 0.5], ["La", "1c", 0.5, 0.5, 0], ["La", "1d", 0.5, 0.5, 0.5], ["Cu", "4i", 0, 0.5, 0.2534]], "relaxed_in": "r²SCAN", "before_relaxation": {"source": "a calculated one from the Alexandria database", "space_group": "P4/mmm", "cell": {"a": 5.148, "c": 7.246}, "sites": [["Ca", "1a", 0, 0, 0], ["La", "1b", 0, 0, 0.5], ["La", "1c", 0.5, 0.5, 0], ["La", "1d", 0.5, 0.5, 0.5], ["Cu", "4i", 0, 0.5, 0.2538]]}}, "notes_on_the_results": {"notes": ["No lower state came from starting with parallel or opposed spins."]}, "run_times": {"relaxation_and_ground_state": ["The learned potential PET-MAD, first guess at the structure, which DFT may not use (8 atoms): 19 s on 4 vCPUs (AMD EPYC).", "r²SCAN single point, 14 runs: from 12 s (8 atoms, 245 k-points, light settings) to 53 s (16 atoms, 96 k-points, spin-polarised, light settings) on 4 vCPUs (Intel Xeon), summing to 5.8 min.", "r²SCAN single point, 4 runs (16 atoms, spin-polarised, light settings): from 24 s (96 k-points) to 45 s (128 k-points) on 16 vCPUs (Intel Xeon), summing to 2.1 min.", "r²SCAN relaxation (8 atoms, 216 k-points, 5 steps): 37 s on 4 vCPUs (Intel Xeon).", "r²SCAN single point with band energies (8 atoms, 256 k-points, bands at 138 k-points): 11 s on 16 vCPUs (Intel Xeon).", "Together these used 64 vCPU-minutes."]}}